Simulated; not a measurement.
{"formula": "YHIBr", "space_group": "R3m", "property": "one free layer's structure and bands, and the energy to peel it off the crystal", "method": {"name": "r²SCAN+rVV10, with HSE06 for the gap that is marked so", "program": "dft", "known_error": "In our tests its exfoliation energies lay within the wide scatter of measurements for three crystals and 35% under the one measurement for a fourth, the gaps of 11 monolayers were on average a fifth narrower than tunnelling spectra give on a substrate (which itself narrows them), and the ionisation energies of three dichalcogenides were within 0.15 eV of the usual values on a substrate, so that with the narrow gaps their affinities came out 0.4 to 0.6 eV too large, while wide-gap BN's ionisation energy was 1.5 eV too small. Those tests were all without HSE06."}, "notes": ["The layer is polar, so its ionisation energies and affinities are for its lower face and then its upper one, by the heights in its structure.", "The layer's other figures leave out spin–orbit coupling.", "The shortest contact between the crystal's layers is I–Br.", "The layer was relaxed with about 14 Å of vacuum between its images, keeping its symmetry, and wasn't tested for distortions or unstable vibrations. Its cell is converged to about 0.3% by its stress, with any steps made between relaxations in fixed cells.", "The space group and the ground state are the bulk crystal's, as are the sizes of the errors in the later notes, though their warnings about the method hold for the layer too.", "The remaining notes are on the crystal's structure and ground state.", "The gap of a halide in r²SCAN+rVV10 is typically 25 to 35% too narrow, by our tests.", "With spin–orbit coupling a gap in r²SCAN+rVV10 is usually too narrow, so it needn't be nearer the real one than the gap without."], "caution": "Some of these results are doubtful; see the notes after them.", "structure": {"free_layer": {"layer_group_in_its_standard_setting": "p3m1", "cell": {"a": 3.905, "b": 3.905, "gamma": 120.0}, "columns": ["element", "x", "y", "height_Å"], "atoms": [["Y", 0.3333, 0.6667, -0.138], ["H", 0.6667, 0.3333, -0.1], ["I", 0.0, 0.0, 2.009], ["Br", 0.0, 0.0, -2.009]], "relaxed_in": "r²SCAN+rVV10"}, "bulk_crystal": {"cell": {"a": 3.905, "c": 22.11}, "sites": [["Y", "3a", 0, 0, 0], ["H", "3a", 0, 0, 0.3347], ["I", "3a", 0, 0, 0.7635], ["Br", "3a", 0, 0, 0.5818]], "relaxed_in": "r²SCAN+rVV10", "starting_structure": "a calculated one from the Alexandria database"}}, "values": {"exfoliation_energy_meV_per_Å2": 14.3, "exfoliation_energy_meV_per_atom": 47, "layer_band_gap_eV": 3.83, "layer_gap_is_direct": null, "layer_least_direct_gap_eV": 3.92, "layer_least_direct_gap_at": "a point 0.2 of the way from Γ to K", "layer_band_gap_hse06_eV": 4.35, "layer_band_gap_with_spin_orbit_eV": 3.5, "layer_ionisation_energy_eV": [6.58, 6.39], "layer_electron_affinity_eV": [2.75, 2.56], "layer_step_in_vacuum_level_eV": 0.19, "layer_magnetic_order": "none", "layer_thickness_between_outermost_nuclei_Å": 4.02, "layer_strain_when_freed_percent": 0.0, "layer_spacing_in_the_crystal_Å": 7.37, "shortest_contact_between_layers_Å": 4.04}, "ground_state": {"method": "r²SCAN+rVV10", "program": "dft", "energy_above_hull_meV_per_atom": 7, "magnetic_order": "none"}, "notes_on_the_results": {"notes": ["The layer's gap comes out indirect, with its valence top at Γ and its conduction bottom at a point 0.3 of the way from Γ to M, but by under 0.1 eV, too little for the method to settle.", "In HSE06, by the DFT code, at the same positions and without spin–orbit coupling or a dipole correction, the layer's gap is 4.35 eV, direct or nearly so. The crystal's gap in HSE06 is 4.03 eV.", "In the DFT code's r²SCAN+rVV10, with no dipole correction, the layer's gap is 3.50 eV with spin–orbit coupling and 3.82 eV without."]}, "run_times": {"this_property": ["r²SCAN+rVV10 single point, 7 runs (4 atoms): from 6 s (144 k-points) to 13 s (36 k-points, cell with vacuum) on 4 vCPUs (Intel Xeon), summing to 69 s.", "r²SCAN+rVV10 relaxation in a fixed cell, 3 runs (4 atoms): from 8 s (144 k-points, 3 steps) to 14 s (36 k-points, cell with vacuum, 4 steps) on 4 vCPUs (Intel Xeon), summing to 33 s.", "r²SCAN+rVV10 single point with band energies, 4 runs (4 atoms, 36 k-points, cell with vacuum): from 11 s to 16 s (both of those: bands at 56 k-points) on 4 vCPUs (Intel Xeon), summing to 51 s.", "HSE06 single point with band energies, 2 runs (4 atoms): 9 s (50 k-points, bands at 4 k-points) and 26 s (25 k-points, bands at 2 k-points, cell with vacuum) on 16 vCPUs.", "r²SCAN+rVV10+SOC single point with band energies (4 atoms, 36 k-points, bands at 12 k-points, cell with vacuum): 13 s on 4 vCPUs (Intel Xeon).", "r²SCAN+rVV10+SOC single point with band energies (4 atoms, 36 k-points, with a search for the band edges over many further k-points, cell with vacuum): 8 s on 16 vCPUs (AMD EPYC).", "Together these used 23 vCPU-minutes."]}}